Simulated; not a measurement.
{"formula": "Sc6In2BO", "space_group": "Fm-3m", "property": "electric field gradients and quadrupole couplings", "method": {"name": "r²SCAN", "program": "dft", "known_error": "In our tests on 74 crystals, 83 quadrupole couplings of various elements lay typically 10% from the measured ones, and within 25% four times in five, though small ones can be far off."}, "notes": ["The gradients are for atoms at rest. Vzz is the tensor's principal value of largest size. A coupling is the size of eQVzz/h, for the isotope's tabulated quadrupole moment Q (Stone, IAEA, INDC(NDS)-0833, 2021).", "Spin–orbit coupling is left out, which can move the gradients at and beside In. In our tests it moved some heavy elements' by next to nothing, and Bi's in Bi₂Se₃ by over half."], "values": {"sites": {"Sc": {"Vzz_1e21_V_per_m2": -6.31, "asymmetry": 0.0, "Vzz_axis": "along ⟨100⟩ (along its bonds to B and O)", "isotope": "45Sc", "quadrupole_coupling_size_MHz": 33.6, "highest_NQR_line_MHz": 7.19}, "In": {"Vzz_1e21_V_per_m2": 0.0}, "B": {"Vzz_1e21_V_per_m2": 0.0}, "O": {"Vzz_1e21_V_per_m2": 0.0}}}, "structure": {"cell": {"a": 9.097}, "sites": [["Sc", "24e", 0.2514, 0, 0], ["In", "8c", 0.25, 0.25, 0.25], ["B", "4a", 0, 0, 0], ["O", "4b", 0.5, 0.5, 0.5]], "relaxed_in": "r²SCAN", "starting_structure": "a guess, made by putting other elements into another crystal's structure, and relaxing or resizing it with learned potentials"}, "ground_state": {"method": "r²SCAN", "program": "dft", "energy_above_hull_meV_per_atom": 0, "magnetic_order": "none"}, "notes_on_the_results": {"notes": ["Among the atoms of Sc, Vzz lies along 3 different directions."]}, "run_times": {"this_property": ["r²SCAN single point with electric field gradients (10 atoms, 13×13×13 k-mesh): 6 s on 16 vCPUs (AMD EPYC).", "r²SCAN single point with electric field gradients (10 atoms, 1,024 k-points): 10 s on 4 vCPUs (AMD EPYC).", "Together these used 2.3 vCPU-minutes."]}}